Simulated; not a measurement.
{"formula": "YMnInS3", "space_group": "Pnma", "property": "magnetic ground state among collinear orders", "method": {"name": "r²SCAN", "program": "dft", "known_error": "On insulators without a U in our tests, it told rightly whether a magnet has a net moment or is an antiferromagnet in 124 of 135, missed measured ordered moments by 0.4 μB on average, and gave an order to 9 of 22 that really have none. Its competing phases and elements may have used any of our builds. Put on one zero, their energies agreed within 0.13 meV per atom in nine of ten, but about one magnetic run in fifty ended in another state."}, "notes": ["The moments are spins alone, and a site's is that within a sphere whose radius is about 0.4 of its atom's shortest bond."], "caution": "Some of these results are doubtful; see the notes after them.", "values": {"magnetic_order": "antiferromagnetic", "kind_of_order_is_decided_in_this_method": true, "net_moment_μB_per_formula_unit": 0.0, "site_moments_μB": {"Mn": [4.05, -4.05]}, "list_of_orders": [{"order": "the ground state's order (spins opposed in all of the Mn–Mn pairs at 3.96 Å, none at 6.24 Å and half at 6.26 Å)", "energy_meV_per_magnetic_atom": -89}, {"order": "spins opposed in all of the Mn–Mn pairs at 3.96 Å, half at 6.24 Å and half at 6.26 Å", "energy_meV_per_magnetic_atom": -89}, {"order": "spins opposed in all of the Mn–Mn pairs at 3.96 Å, all at 6.24 Å and half at 6.26 Å", "energy_meV_per_magnetic_atom": -89}, {"order": "spins opposed in none of the Mn–Mn pairs at 3.96 Å, none at 6.24 Å and all at 6.26 Å", "energy_meV_per_magnetic_atom": -47}, {"order": "parallel spins", "energy_meV_per_magnetic_atom": 0}]}, "structure": {"cell": {"a": 11.853, "b": 3.945, "c": 11.638}, "sites": [["Y", "4c", 0.0144, 0.25, 0.1655], ["Mn", "4c", 0.2759, 0.25, 0.8377], ["In", "4c", 0.1676, 0.25, 0.5421], ["S", "4c", 0.1051, 0.25, 0.9459], ["S", "4c", 0.2528, 0.25, 0.212], ["S", "4c", 0.4765, 0.25, 0.8287]], "relaxed_in": "r²SCAN", "starting_structure": "a calculated one from the Open Quantum Materials Database"}, "ground_state": {"method": "r²SCAN", "program": "dft", "energy_above_hull_meV_per_atom": 84}, "notes_on_the_results": {"notes": ["By their coarse meshes of k-points, the list's energies can be several meV off.", "Spins are opposed in all of the Mn–Mn pairs at 3.95 Å. The spins form (010) layers 2.0 Å apart, two up and two down.", "This is the lowest state found from ten collinear starts. The list's distances and energies, per Mn, are from rougher runs with fewer k-points, on the structure relaxed from parallel spins. With the two compared states relaxed and with the full k-points, this state lies 100 meV per Mn below parallel spins. The list leaves out further states, from −36 up.", "Without a U, the gap in r²SCAN of a compound with moments on an open d shell can be several times too narrow."]}}